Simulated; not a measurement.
{"formula": "Hf4Ti3", "space_group": "P6_3/m", "property": "magnetic ground state among collinear orders", "method": {"name": "r²SCAN", "program": "dft", "known_error": "On metals with no moment on V to Ni or in an f shell in our tests, it told rightly whether a magnet has a net moment or is an antiferromagnet in 4 of 7, gave moments to 7 of 18 that have no magnetic order, and made weak magnets' moments several times too large. Its competing phases and elements may have used any of our builds. Put on one zero, their energies agreed within 0.13 meV per atom in nine of ten, but about one magnetic run in fifty ended in another state."}, "notes": ["The values leave out spin–orbit coupling."], "values": {"magnetic_order": "none", "kind_of_order_is_decided_in_this_method": true, "net_moment_μB_per_formula_unit": 0.0}, "structure": {"cell": {"a": 8.196, "c": 4.861}, "sites": [["Hf", "2c", "1/3", "2/3", 0.25], ["Hf", "6h", 0.4611, 0.0927, 0.25], ["Ti", "6h", 0.0405, 0.8172, 0.25]], "relaxed_in": "r²SCAN", "starting_structure": "a calculated one from the Alexandria database"}, "ground_state": {"method": "r²SCAN", "program": "dft", "energy_above_hull_meV_per_atom": 49}, "notes_on_the_results": {"notes": ["No lower state came from starting with parallel or opposed spins."]}}